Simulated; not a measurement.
{"formula": "Sc3IrZn8", "space_group": "R3m", "property": "plasma frequency and Fermi velocity", "method": {"name": "r²SCAN", "program": "The DFT code and BoltzTraP2 26.3.1", "known_error": "In our tests on 28 metals, its plasma frequencies missed the measured ones by 13% in the median and were mostly too high, most of all in the magnets Fe and FeSn, at 1.7 and 2.6 times the measured."}, "notes": ["BoltzTraP2 interpolated the bands from 290 irreducible k-points. The sums over the Fermi surface are at 300 K, without spin–orbit coupling. The plasma frequency is Drude's, unscreened. All electrons are taken to have one mean free path λ, which isn't calculated. Correlations that make electrons heavier are left out."], "values": {"plasma_frequency_eV": 2.36, "rms_fermi_velocity_1e5_m_per_s": 3.01, "resistivity_times_mean_free_path_1e-16_ohm_m2": 28.0, "lowest_plasma_frequency_eV": 1.41, "highest_plasma_frequency_eV": 2.71, "resistivity_times_mean_free_path_along_best_axis_1e-16_ohm_m2": 21.2, "resistivity_times_mean_free_path_along_worst_axis_1e-16_ohm_m2": 79.5}, "structure": {"cell": {"a": 5.055, "c": 25.114}, "sites": [["Sc", "3a", 0, 0, 0], ["Sc", "3a", 0, 0, 0.1256], ["Sc", "3a", 0, 0, 0.5139], ["Ir", "3a", 0, 0, 0.6238], ["Zn", "3a", 0, 0, 0.3156], ["Zn", "3a", 0, 0, 0.8169], ["Zn", "9b", 0.167, 0.833, 0.9011], ["Zn", "9b", 0.1682, 0.8318, 0.3975]], "relaxed_in": "r²SCAN", "starting_structure": "a calculated one from the Alexandria database"}, "ground_state": {"method": "r²SCAN", "program": "dft", "energy_above_hull_meV_per_atom": 52, "magnetic_order": "none"}, "notes_on_the_results": {"notes": ["The plasma frequency is 2.71 eV in the ab plane and 1.41 along c, with a root mean square of 2.36. On their own k-mesh, these sums have 0.36 states per eV and atom at the Fermi level.", "The resistivity times λ is 21.2 × 10⁻¹⁶ Ω m² in the ab plane and 79.5 along c, with a harmonic mean of 28.0."]}, "run_times": {"this_property": ["r²SCAN single point with band energies (12 atoms, 256 k-points, bands at 58 k-points): 52 s on 4 vCPUs (Intel Xeon).", "r²SCAN single point with band energies, 4 runs (12 atoms, 256 k-points): from 23 s (bands at 132 k-points) to 58 s (bands at 320 k-points) on 16 vCPUs (Intel Xeon), summing to 2.5 min.", "BoltzTraP2, band interpolation and Boltzmann transport, 3 runs (12 atoms, 6 bands): from 3 s (132 irreducible k-points) to 4 s (58 irreducible k-points) on 4 vCPUs (AMD EPYC), summing to 10 s.", "Together these used 45 vCPU-minutes."]}}